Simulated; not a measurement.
{"formula": "DyCu(TeO3)2Cl", "space_group": "P2_1/c", "property": "refractive index and optical absorption", "method": {"name": "r²SCAN by independent particles, moved to HSE06's gap, without excitons, local fields, phonons or spin–orbit coupling", "program": "our DFT code", "known_error": "We have no test on magnets or with 4f electrons held in the core, and in our tests on 54 other crystals with direct gaps over 1.2 eV, it missed the refractive index measured below the gap by 3% on average."}, "notes": ["Spin–orbit coupling, which is left out, may change the gap and this spectrum.", "Spin–orbit coupling, which is left out, may lower the onsets.", "The onsets share the error of HSE06's gap. In our tests on nine magnetic oxides of copper, HSE06's gap was always wider than the measured one, by 1.4 eV on average.", "The remaining notes are on the crystal's structure and ground state.", "Dy is calculated as trivalent, with its 4f electrons held in the core, so their moment and levels are left out. Its PAW file is pslibrary's, regenerated with an added f projector that was set by agreement with VASP.", "r²SCAN can choose the wrong magnetic order, or give one to a crystal that really has none."], "caution": "The crystal's structure or ground state is in some doubt; see the notes after the results.", "values": {"refractive_index_at_long_wavelengths": 1.92, "electronic_permittivity": 3.68, "refractive_index_at_589_nm": 1.96, "refractive_index_at_589_nm_by_polarisation": {"at 3° from c": 1.86, "along b": 1.96, "nearly perpendicular to the bc plane": 2.04}, "birefringence_at_long_wavelengths": 0.162, "birefringence_at_589_nm": 0.181, "abbe_number": 32, "onset_of_direct_absorption_at_1_per_μm_eV": 3.89, "onset_above_band_gap_eV": 0.04, "onset_of_direct_absorption_at_10_per_μm_eV": 3.94, "direct_absorption_at_589_nm_per_μm": 0, "efficiency_of_an_ideal_solar_cell_0.5_μm_thick_by_direct_absorption_percent": 0.1}, "structure": {"cell": {"a": 5.386, "b": 14.906, "c": 9.142, "beta": 98.95}, "sites": [["Dy", "4e", 0.2455, 0.0873, 0.4744], ["Cu", "4e", 0.231, 0.225, 0.177], ["Te", "4e", 0.2491, 0.6515, 0.7783], ["Te", "4e", 0.2724, 0.5896, 0.2948], ["Cl", "4e", 0.2245, 0.1049, 0.9502], ["O", "4e", 0.002, 0.1751, 0.6041], ["O", "4e", 0.0253, 0.6775, 0.2223], ["O", "4e", 0.1296, 0.5178, 0.1362], ["O", "4e", 0.3753, 0.5444, 0.8718], ["O", "4e", 0.4688, 0.1405, 0.2952], ["O", "4e", 0.4877, 0.2125, 0.597]], "relaxed_in": "r²SCAN", "starting_structure": "a measured one from the Crystallography Open Database"}, "ground_state": {"method": "r²SCAN", "program": "our DFT code", "energy_above_hull_meV_per_atom": 0, "magnetic_order_without_4f_moments": "antiferromagnetic"}, "notes_on_the_results": {"notes": ["Every transition is moved up by 1.95 eV, which makes the least direct gap 3.88 eV, as in HSE06. The band gap in HSE06 is 3.85 eV, and without phonons nothing is absorbed between the two.", "The transition across r²SCAN's least direct gap is forbidden or nearly so: its Kane energy 2|p|²/m is under 0.01 eV. The first transition at that point whose mean Kane energy is 1 eV or more lies 2.23 eV higher. But absorption is strong just above that gap, so the transition across the least direct gap doesn't describe the edge.", "The polarisations' onsets lie close together: their spread, from where one reaches 1 per μm to where all do, is 0.04 eV.", "Up to 11 eV, the mean ε₂, smoothed by 0.1 eV, has peaks of 0.46 at 4.0 eV and 3.9 at 7.1 eV.", "The shift exceeds the gap that it corrects, so the strength of the absorption near the edge is uncertain. Where that absorption is strong, the index is uncertain too, even at long wavelengths. In a magnet one shift for all transitions is crude, and those within an ion's own shell, which colour many such crystals, are missing. Local fields, which are strong in a molecule or a molecular ion, would lower the index most along its bonds, and can halve the birefringence. If p, d or f levels of Te form a band edge, spin–orbit coupling mixes them, which can brighten a weak or forbidden transition, though not one that parity forbids. The 4f electrons of Dy are held in the core, so every transition from or to them is missing, and the real crystal can absorb light below these onsets.", "The remaining notes are on the crystal's structure and ground state.", "Without a U, the gap in r²SCAN of a compound with moments on an open d shell can be several times too narrow."]}, "run_times": {"this_property": ["Our DFT code, HSE06 single point with band energies (88 atoms, 4 k-points, bands at 3 k-points, spin-polarised): 29 min on 32 vCPUs (Intel Xeon).", "Our DFT code, r²SCAN single point with independent-particle optics (88 atoms, 32 k-points, 752 bands, k·p interpolation between the k-points, spin-polarised): 10 min on 16 vCPUs (AMD EPYC).", "Our DFT code, r²SCAN single point with independent-particle optics (88 atoms, 32 k-points, 1 k-point for the optics, 169 empty bands, spin-polarised): 8.0 min on 16 vCPUs (AMD EPYC).", "Together these used 21 vCPU-hours."]}}